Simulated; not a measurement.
{"formula": "Co2Ti3V(PO4)6", "space_group": "P1", "property": "band gap", "method": {"name": "HSE06, without phonons or spin–orbit coupling", "program": "dft", "known_error": "In our tests on 44 magnetic insulators of 3d metals, HSE06 missed the measured gap, mostly an edge of absorption, by 0.7 eV on average, and was usually too wide."}, "notes": ["HSE06 can hold up moments and open a false gap in a compound that is really a metal, as many with one d electron or a mixed valence are.", "Coordinates of k are in the reciprocal axes of the conventional cell.", "The remaining notes are on the crystal's structure and ground state.", "r²SCAN+U can choose the wrong magnetic order, or give one to a crystal that really has none.", "With a U, an order of the d orbitals can distort a crystal far more than it really does."], "caution": "The crystal's structure or ground state is in some doubt; see the notes after the results.", "structure": {"cell": {"a": 8.436, "b": 8.448, "c": 8.477, "alpha": 60.92, "beta": 61.1, "gamma": 61.12}, "sites": [["Co", "1a", 0, 0, 0], ["Co", "1a", 0.4959, 0.4966, 0.4921], ["Ti", "1a", 0.1346, 0.1345, 0.1337], ["Ti", "1a", 0.3496, 0.3505, 0.3478], ["Ti", "1a", 0.8521, 0.853, 0.8514], ["V", "1a", 0.6376, 0.634, 0.6343], ["P", "1a", 0.0391, 0.4568, 0.7364], ["P", "1a", 0.2419, 0.9492, 0.5379], ["P", "1a", 0.4556, 0.7385, 0.0371], ["P", "1a", 0.5393, 0.2421, 0.9489], ["P", "1a", 0.7373, 0.0386, 0.4554], ["P", "1a", 0.9488, 0.5383, 0.2396], ["O", "1a", 0.0552, 0.2617, 0.8965], ["O", "1a", 0.0833, 0.938, 0.7346], ["O", "1a", 0.1126, 0.4906, 0.3064], ["O", "1a", 0.1707, 0.9939, 0.3835], ["O", "1a", 0.236, 0.4447, 0.5761], ["O", "1a", 0.2601, 0.8984, 0.0561], ["O", "1a", 0.3084, 0.1129, 0.4909], ["O", "1a", 0.3847, 0.1716, 0.9913], ["O", "1a", 0.4027, 0.7545, 0.5514], ["O", "1a", 0.4421, 0.5775, 0.2344], ["O", "1a", 0.492, 0.3071, 0.1127], ["O", "1a", 0.4973, 0.6717, 0.883], ["O", "1a", 0.5533, 0.4037, 0.7547], ["O", "1a", 0.5777, 0.2364, 0.4414], ["O", "1a", 0.6172, 0.8048, 0.9958], ["O", "1a", 0.6697, 0.8836, 0.4957], ["O", "1a", 0.7368, 0.0838, 0.9369], ["O", "1a", 0.7545, 0.5505, 0.3996], ["O", "1a", 0.8033, 0.9954, 0.617], ["O", "1a", 0.8854, 0.4982, 0.6661], ["O", "1a", 0.8976, 0.0558, 0.261], ["O", "1a", 0.9384, 0.7362, 0.0815], ["O", "1a", 0.9935, 0.3848, 0.1673], ["O", "1a", 0.995, 0.6185, 0.8026]], "relaxed_in": "r²SCAN+U (U = 2.3 eV on Co, 1.4 eV on Ti and 1 eV on V)", "starting_structure": "a calculated one from the Materials Project"}, "values": {"band_gap_eV": 1.48, "gap_type": "direct", "valence_top_at": "Γ", "conduction_bottom_at": "Γ", "least_direct_gap_eV": 1.48, "sizes_of_the_largest_moments_within_atomic_spheres_μB": {"Co": 2.69, "V": 1.51, "Ti": 0.56}}, "ground_state": {"method": "r²SCAN+U", "program": "dft", "energy_above_hull_meV_per_atom": 16, "band_gap_eV": 0.79, "magnetic_order": "ferrimagnetic", "kind_of_order_is_decided_in_this_method": false}, "notes_on_the_results": {"notes": ["Both edges belong to the majority spin.", "The valence bands are as high at the zone-boundary point k = (0.5, 0, 0), to within 0.01 eV.", "The remaining notes are on the crystal's structure and ground state.", "The crystal's structure is within 0.1 Å of space group R3.", "The crystal's relaxation began in space group R3 with 36 atoms in the primitive cell, and didn't keep that symmetry.", "The lowest calculated mixture of competing phases rests on the fitted energy of Co, with which that metal's compounds are usually off by 0.1 eV for each of its atoms, and seldom by over 0.3. Alloys and other metal-rich compounds of Co are left out in r²SCAN+U, and one of them might lower the mixture.", "The magnetic order is undecided, since the lowest states are too close to rank with confidence."]}, "run_times": {"this_property": ["HSE06 single point with band energies (36 atoms, 3×3×3 k-mesh, bands at 9 k-points, spin-polarised): 4.3 min on 32 vCPUs (AMD EPYC)."]}}